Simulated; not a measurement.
{"formula": "CaErInCl6", "space_group": "P-31c", "property": "effective masses", "method": {"name": "r²SCAN+rVV10 without spin–orbit coupling or phonons, as the bare bands' conductivity masses, averaged over each edge's carriers at 300 K", "program": "Our DFT code and BoltzTraP2 26.3.1", "known_error": "We have no test with 4f electrons in the core, and in our tests against HSE06 with spin–orbit coupling, r²SCAN's mean masses were 8% off for the electrons of 12 semiconductors and 13% off for the holes of nine, which were mostly too light."}, "notes": ["A carrier's mass is the harmonic mean over directions.", "The distance to the next band is the least at one k-point, among the states within 0.1 eV of the edge.", "Spin–orbit coupling on its heavy atoms can change the masses markedly.", "Real 4f levels, which are left out, can lie within the gap, and then take the place of a band edge.", "The remaining notes are on the crystal's structure and ground state.", "Er is calculated as trivalent, with its 4f electrons held in the core, so their moment and levels are left out. Its PAW file is pslibrary's, regenerated with an added f projector that was set by agreement with VASP.", "The gap in r²SCAN+rVV10 is usually too narrow, but the 4f levels that are left out, above all Pr's and Tb's, can really lie inside a wide gap, and make the real one narrower still."], "structure": {"cell": {"a": 7.004, "c": 12.928}, "sites": [["Ca", "2c", "1/3", "2/3", 0.25], ["Er", "2d", "2/3", "1/3", 0.25], ["In", "2b", 0, 0, 0], ["Cl", "12i", 0.0124, 0.3805, 0.6338]], "relaxed_in": "r²SCAN+rVV10", "starting_structure": "a calculated one from the Alexandria database"}, "values": {"electron_mass_mₑ": 1.4, "electron_masses_by_direction_mₑ": {"in the ab plane": 1.8, "along c": 1.0}, "electron_density_of_states_mass_mₑ": 3.0, "effective_density_of_conduction_states_at_300_K_per_cm3": 1.3e+20, "conduction_bottom_at": "M", "distance_to_the_next_conduction_band_eV": 0.0, "hole_mass_mₑ": 1.0, "hole_masses_by_direction_mₑ": {"in the ab plane": 1.2, "along c": 0.87}, "hole_density_of_states_mass_mₑ": 1.0, "effective_density_of_valence_states_at_300_K_per_cm3": 2.5e+19, "valence_top_at": "Γ", "distance_to_the_next_valence_band_eV": 0.36}, "ground_state": {"method": "r²SCAN+rVV10", "program": "our DFT code", "energy_above_hull_meV_per_atom": 29, "magnetic_order_without_4f_moments": "none"}, "run_times": {"this_property": ["Our DFT code, r²SCAN+rVV10 single point with band energies, 6 runs (18 atoms, 32 k-points): from 14 s (bands at 98 k-points) to 50 s (bands at 320 k-points) on 16 vCPUs, summing to 2.8 min.", "BoltzTraP2, band interpolation and Boltzmann transport (18 atoms, 8 bands, 241 irreducible k-points): 16 s on 4 vCPUs (Intel Xeon).", "Together these used 45 vCPU-minutes."]}}